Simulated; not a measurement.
{"formula": "NaMgAl(SO4)3", "space_group": "R3c", "property": "spin–orbit splittings at the band edges", "method": {"name": "r²SCAN with spin–orbit coupling", "program": "dft", "known_error": "In our tests on 11 semiconductors with no atom heavier than tellurium, r²SCAN's split-off energies were typically 5% under the measured ones (in Carrier and Wei, arXiv:cond-mat/0403409), while its gaps are usually too narrow, and its spin splittings have had only one test against measurement (Sakano et al., arXiv:1205.3005)."}, "notes": ["The bands, and so the gap, were made self-consistent with spin–orbit coupling, with no atom moved.", "The remaining notes are on the crystal's structure and ground state.", "The gap in r²SCAN is typically 20 to 30% too narrow, by our tests."], "structure": {"cell": {"a": 8.401, "c": 21.506}, "sites": [["Na", "6a", 0, 0, 0.0008], ["Mg", "6a", 0, 0, 0.143], ["Al", "6a", 0, 0, 0.3513], ["S", "18b", 0.0488, 0.37, 0.4145], ["O", "18b", 0.0108, 0.202, 0.6922], ["O", "18b", 0.0429, 0.19, 0.4108], ["O", "18b", 0.1428, 0.472, 0.7527], ["O", "18b", 0.1581, 0.4613, 0.4713]], "relaxed_in": "r²SCAN", "starting_structure": "a calculated one from the Materials Project"}, "values": {"r²SCAN_gap_without_the_coupling_eV": 6.27, "r²SCAN_gap_with_the_coupling_eV": 6.27, "valence_top_at": "Γ", "conduction_bottom_at": "Γ", "valence_spin_splitting_meV": 0, "valence_spin_splitting_coefficient_α_eV_Å": "under 0.05", "conduction_spin_splitting_meV": 0, "conduction_spin_splitting_coefficient_α_eV_Å": "under 0.05"}, "ground_state": {"method": "r²SCAN", "program": "dft", "energy_above_hull_meV_per_atom": 8, "magnetic_order": "none"}, "notes_on_the_results": {"notes": ["Without the coupling, neither edge is a threefold level that lies clear of the other bands, so no split-off energy is given.", "Spins at the valence edge: the band's two branches lie within 1 meV of each other. Near Γ they have no splitting that is linear in k, or one with a coefficient under 0.05 eV Å.", "Spins at the conduction edge: the band's two branches lie within 1 meV of each other. Near Γ they have no splitting that is linear in k, or one with a coefficient under 0.05 eV Å."]}, "run_times": {"this_property": ["r²SCAN+SOC single point with band energies (36 atoms, 3×3×3 k-mesh, with a search for the band edges over many further k-points): 2.4 min on 16 vCPUs (Intel Xeon)."]}}